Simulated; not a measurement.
{"formula": "CuGa2O4", "space_group": "Imma", "property": "magnetic ordering temperature, exchange couplings and magnons", "method": {"name": "r²SCAN fit to collinear orders' energies, with a classical Monte Carlo", "program": "The DFT code and UppASD 6.0.2", "known_error": "On insulators in our tests, it came within a quarter of the measured ordering temperature for 8 of 17, and was mostly too high."}, "notes": ["The couplings are from the energies of collinear orders, with the relaxed crystal held. 15 runs were made, in cells of up to 28 atoms. The k-meshes have 32 to 72 points.", "The Curie–Weiss temperature is much rougher than an ordering temperature, and can have the wrong sign where couplings compete.", "With the same couplings, quantum spins S would have mean-field and Curie–Weiss temperatures (S + 1)/S times as large as these classical ones.", "The remaining notes are on the crystal's structure and ground state.", "r²SCAN can choose the wrong magnetic order, or give one to a crystal that really has none."], "caution": "Some of these results are doubtful; see the notes after them.", "values": {"neel_temperature_K": null}, "structure": {"cell": {"a": 5.673, "b": 5.782, "c": 8.718}, "sites": [["Cu", "4c", 0.25, 0.25, 0.25], ["Ga", "4a", 0, 0, 0], ["Ga", "4e", 0, 0.25, 0.6402], ["O", "8h", 0, 0.0148, 0.2329], ["O", "8i", 0.2354, 0.25, 0.9866]], "relaxed_in": "r²SCAN", "starting_structure": "a calculated one from the Materials Project"}, "ground_state": {"method": "r²SCAN", "program": "dft", "energy_above_hull_meV_per_atom": 35, "magnetic_order": "antiferromagnetic"}, "notes_on_the_results": {"notes": ["This fit gave KCuF₃ five times its measured temperature, so with spins on Cu none of the figures below is given as a value.", "They are fitted to E = −Σ J e·e over pairs of unit vectors, so a positive J favours parallel spins. There are 7 couplings, out to 6.4 Å, which take in those of longer bonds. Of the couplings, 1 is too small to tell from none, and taken as none. The fit misses the energies by 0.07 meV per spin, where those energies span 17 meV per spin. The spins are Cu 1.0 μB, by the orders' net moments.", "The chief couplings in meV, each with the first atom's number of such neighbours and how their spins lie: Cu–Cu +5.09 (2 at 2.84 Å, half opposed), −2.67 (2 at 5.67 Å, opposed), −2.05 (2 at 5.78 Å, opposed), +0.68 (4 at 5.95 Å, half opposed), +0.40 (4 at 5.95 Å, half opposed), −0.13 (4 at 6.44 Å, half opposed).", "All of one atom's couplings add up to: Cu +9.45 meV. In such a sum each counts as positive where it favours this order. In the model, parallel spins lie 2.5 meV per spin above this order, with the structure held.", "Cooled in UppASD, the model ends in a spiral or canted state, 1.4 meV per spin below this order. That gain is 22.9% of the cooled state's energy. In that state the Cu–Cu pairs at 2.84 Å that are opposed in this order have a mean cosine of +0.54, and the Cu–Cu pairs at 5.67 Å that are opposed in this order have a mean cosine of −0.41.", "In a classical Monte Carlo (UppASD) the cooled state orders at 18 K, against 47 K in mean field. That state isn't the collinear order that was calculated. Its layers or chains are hardly coupled, or their couplings cancel, and a lone layer or chain of such spins never quite orders. So the Monte Carlo's figure is only an estimate: the temperature at which the order spreads across the finite sample that was simulated, or across one of its layers. Whether and where the real crystal orders would depend on its anisotropy and on quantum fluctuations, which are left out. The Curie–Weiss temperature is +18 K.", "The remaining notes are on the crystal's structure and ground state.", "Learned potentials relaxed some other structures of this formula and put them higher, and DFT didn't calculate them, so one may still be lower.", "Without a U, the gap in r²SCAN of a compound with moments on an open d shell can be several times too narrow."]}, "run_times": {"this_property": ["r²SCAN single point, 10 runs (28 atoms, 32 k-points, spin-polarised): 10 to 16 s each on 16 vCPUs (AMD EPYC), summing to 2.2 min.", "r²SCAN single point, 5 runs (spin-polarised): from 12 s (14 atoms, 72 k-points) to 29 s (28 atoms, 36 k-points) on 4 vCPUs (AMD EPYC), summing to 1.8 min.", "UppASD, classical Heisenberg Monte Carlo temperature scan with the model's ground state (4 spins and 36 couplings per cell, supercells of some thousands of spins): 81 s on 16 vCPUs (Intel Xeon).", "Together these used 65 vCPU-minutes."]}}